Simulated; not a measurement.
{"formula": "LaS2", "space_group": "P2_1/c", "property": "electric field gradients and quadrupole couplings", "method": {"name": "r²SCAN", "program": "dft", "known_error": "In our tests on 74 crystals, 83 quadrupole couplings of various elements lay typically 10% from the measured ones, and within 25% four times in five, though small ones can be far off."}, "notes": ["The gradients are for atoms at rest. Vzz is the tensor's principal value of largest size. A coupling is the size of eQVzz/h, for the isotope's tabulated quadrupole moment Q (Stone, IAEA, INDC(NDS)-0833, 2021). A site's number counts its element's sites in the structure's order."], "caution": "Some of these results are doubtful; see the notes after them.", "values": {"sites": {"La": {"Vzz_1e21_V_per_m2": -6.68, "asymmetry": 0.9, "Vzz_axis": "towards a neighbouring S", "isotope": "139La", "quadrupole_coupling_size_MHz": 33.3, "highest_NQR_line_MHz": 6.51}, "S1": {"Vzz_1e21_V_per_m2": -2.69, "asymmetry": 0.88, "isotope": "33S", "quadrupole_coupling_size_MHz": 4.52, "highest_NQR_line_MHz": 2.53}, "S2": {"Vzz_1e21_V_per_m2": 24.0, "asymmetry": 0.2, "isotope": "33S", "quadrupole_coupling_size_MHz": 40.4, "highest_NQR_line_MHz": 20.3}}}, "structure": {"cell": {"a": 8.215, "b": 4.149, "c": 8.226, "beta": 90.08}, "sites": [["La", "4e", 0.2232, 0.2082, 0.3695], ["S", "4e", 0.1347, 0.7352, 0.1261], ["S", "4e", 0.4974, 0.65, 0.3954]], "relaxed_in": "r²SCAN", "starting_structure": "a calculated one from the Materials Project"}, "ground_state": {"method": "r²SCAN", "program": "dft", "energy_above_hull_meV_per_atom": 0, "magnetic_order": "none"}, "notes_on_the_results": {"notes": ["Where the asymmetry is near 1, Vzz's sign and axis say little.", "The remaining notes are on the crystal's structure and ground state.", "At its size, the gap in r²SCAN is typically 20 to 40% too narrow, by our tests, and can be under half the real one."]}, "run_times": {"this_property": ["r²SCAN single point with electric field gradients (12 atoms, 150 k-points): 22 s on 4 vCPUs (AMD EPYC)."]}}